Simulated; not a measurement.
{"formula": "WPt5", "space_group": "Cmmm", "property": "optical response and colour of a metal", "method": {"name": "r²SCAN", "program": "dft", "known_error": "In our tests on 21 metals, its reflectance near 633 nm missed the measured one by 4 percentage points in the median, but by 19 to 28 in copper, TiN and AuAl₂, and in an earlier test by 38 in VN."}, "notes": ["The spectrum is that of independent particles, without local fields or spin–orbit coupling. The free electrons' damping isn't calculated, but taken as 0.1 eV. The transitions between bands are smeared by 0.1 eV, and their lifetimes, which would smooth peaks and dips, are left out.", "A reflectance is a flat surface's at normal incidence, and the colour is that of its mirror reflection in daylight. They and ε are means over polarisations. The film is free-standing and has that mean ε, and the sunlight is AM1.5G. The sphere is far smaller than the wavelength, and a value for a range is a mean over photon energy.", "The lowest plasmon is taken as the first energy at which ε₁ rises through zero with an ε₂ under 2, or under 5 if that zero is sharp."], "structure": {"cell": {"a": 3.917, "b": 11.777, "c": 3.985}, "sites": [["W", "2a", 0, 0, 0], ["Pt", "2c", 0.5, 0, 0.5], ["Pt", "4i", 0, 0.3425, 0], ["Pt", "4j", 0, 0.1629, 0.5]], "relaxed_in": "r²SCAN", "starting_structure": "a calculated one from the Alexandria database"}, "values": {"unscreened_plasma_energy_of_free_electrons_eV": 4.1, "least_unscreened_plasma_energy_over_polarisations_eV": 3.49, "polarisation_of_plasmon_and_onset": "along c", "lowest_plasmon_eV": null, "interband_onset_eV": null, "reflectance_percent": {"450 nm": 66, "550 nm": 68, "633 nm": 67, "650 nm": 66}, "permittivity_at_633_nm": {"ε1": 0.12, "ε2": 48}, "interband_ε2": {"0.5 eV": 95, "0.75 eV": 67, "1 eV": 49, "1.25 eV": 45, "1.5 eV": 43, "2 eV": 47, "3 eV": 23, "5 eV": 6.8}, "colour_CIELAB": {"L*": 86, "a*": -1, "b*": 1, "C*": 2}, "sunlight_absorbed_by_an_opaque_piece_percent": 33, "daylight_through_a_10_nm_film_percent": 9, "width_of_hyperbolic_range_eV": 0.0, "absorption_of_a_small_sphere_in_water_um2_per_um3": {"400 to 700 nm": 7.9, "700 to 1350 nm": 2.9}, "mean_interband_ε2_from_800_to_2500_nm": 56}, "ground_state": {"method": "r²SCAN", "program": "dft", "energy_above_hull_meV_per_atom": 47, "magnetic_order": "none"}, "notes_on_the_results": {"notes": ["The free electrons' plasma energy is 4.10 eV (4.2 along a, 3.5 along b and 4.5 along c). The plasmon is given for light polarised along c, where the crystal conducts best. That polarisation's ε₁ first rises through zero at 1.47 eV, but with an ε₂ of 38 that is too damped to count as a plasmon. That polarisation has no plasmon up to 24 eV.", "For light polarised along c, the ε₂ of the transitions between bands is already over 1 at 0.3 eV, the lowest energy that is looked at, so no onset is given.", "At 633 nm, by axis, ε is 0.87 + 42i along a, 4.5 + 53i along b and −5.0 + 47i along c. Depending on the polarisation, it reflects 65% along a, 67% along b and 68% along c, a contrast of 3 points.", "The absorption of a small sphere of it in water has no strong, clear peak between 0.5 and 5 eV, but rises to 73 μm² per μm³ by 5 eV. The sphere's plasmon needs ε₁ near −3.5 and a small ε₂.", "From 0.54 eV to 1.47 eV, ε₁ is negative for one polarisation and positive for another, and that is the widest of several such stretches. But to count as hyperbolic it has to be larger in size than ε₂ in both, and no such range is 0.05 eV wide. Within that stretch it comes nearest at 0.84 eV, where ε is −16 + 65i along a, 13 + 48i along b and −18 + 70i along c."]}, "run_times": {"this_property": ["r²SCAN single point with independent-particle optics (6 atoms, 648 k-points, 324-point k-mesh for the optics, 113 bands, k·p interpolation between the k-points): 85 s on 4 vCPUs (AMD EPYC)."]}}